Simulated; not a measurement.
{"fragment": "SiCl2OCH(CH2N(CH3)2)(CH3)", "formula": "SiC5H12NOCl2", "face": "NiSi(010)", "about": "Part of a network of reactions for the thermal atomic layer deposition of NiSi on itself. The slab was cut from the crystal at rev-vdW-DF2's lattice (a = 5.156, b = 3.364, c = 5.600 Å), and is 6.7 Å thick, with its lowest 40% of atoms held and Ni and Si outermost. In rev-vdW-DF2 its surface energy is 16% above that of the lowest face that was tried, (111), at chemical potentials midway between those of the film's equilibria with its two neighbouring solids. In rev-vdW-DF2's tests of this slab with Cl, CO and an adatom, a finer k-mesh than the energies' moved an energy of adsorption by up to 0.01 eV (0.9%), a wider cell (where the site was the same) by 0.05 eV (3.9%), and more held layers by 0.03 eV (2.3%), where the percentages are of those energies' mean size. Large adsorbates in the wide cell also shift the top atoms sideways, by up to 0.5 Å, which those tests don't cover. ", "method": "Plane-wave PAW DFT. rev-vdW-DF2 made the structures and vibrations, from starts that learned potentials proposed, and r²SCAN+rVV10, optB88-vdW and RPBE are single points on those structures. optB88-vdW is close kin to rev-vdW-DF2, so their agreement shows little, and RPBE has no dispersion, so it binds large fragments too weakly. A star marks what is adsorbed. Each fragment is alone in its cell on a clean face, where a film that grows is crowded and rough. Energies are electronic, with no zero-point energy unless they say so. The slab is Ni60Si60, with its lowest 48 atoms held, in a cell of 1.73 nm² by 25 Å, with a dipole correction. Its k-mesh is 2×2 shifted for structures and 3×3 shifted for energies, which are extrapolated from a Gaussian smearing of 0.2 eV. Each energy had a search for lower electronic states. rev-vdW-DF2's also tested for a magnet, and the other methods have spin only where it found one. Free molecules and solids were relaxed in rev-vdW-DF2 too, in cells and meshes of their own, and each method has one cutoff for them and the slab. Atoms count as bonded within 1.22 times the sum of their covalent radii plus 0.1 Å, and hollows of different stacking aren't told apart. Wavenumbers are with the slab held still, so by the reduced mass the stretch of a bond to one of its atoms is too low, by up to about half where that atom is much the lighter.", "search": "The learned potential PET-MAD relaxed 112 starts, which were made by docking it at random sites. It then tried 96 changes to the lowest. Another learned potential relaxed 144 more starts. DFT relaxed 4 of the proposed structures.", "known_errors": ["Against 9 binding energies of H, O and small molecules on Ru, Rh and Ir, derived from measurements, the mean absolute error was 0.33 eV (29% of the mean size) in rev-vdW-DF2, 0.49 (43%) in r²SCAN+rVV10, 0.33 (29%) in optB88-vdW and 0.29 (25%) in RPBE. In rev-vdW-DF2, all of them were too strong. RPBE's error is mostly that of NH₃ and two alkanes, which it binds too weakly or not at all. In rev-vdW-DF2, 7 differences between them of over 0.2 eV (0.61 on average) were 25% off, and 100% had the right sign. So rev-vdW-DF2 missed our pass mark (0.2 eV and 25%, with differences under 50% off and 85% right in sign). Trends between faces are barely tested. No measured case had a halogen, a precursor or a large ligand, or was on Mo or a compound.", "A random 75 early fragments were searched again, about three times as hard and from another seed. In rev-vdW-DF2 that found a state over 0.1 eV lower (3% of a mean formation energy) in 6 of them, by at most 0.8 eV. The larger ones among them had had about 50 to 65 starts on PET-MAD, where later ones have 112."], "first_starts_that_became_something_else_on_PET-MAD": {"SiClOCH(CH2N(CH3)2)(CH3)* + Cl*": 9, "cyclo[CH(CH3)CH2N(CH3)2SiCl2O]*": 2, "dmap* + SiCl* + Cl*": 1, "cyclo[CH(CH3)CH2N(CH3)2SiClO]* + Cl*": 1}, "formation_energy_eV": {"reaction": "5 CH4(g) + NH3(g) + H2O(g) + SiH4(g) + 2 HCl(g) → SiCl2OCH(CH2N(CH3)2)(CH3)* + 9.5 H2(g)", "rev-vdW-DF2": -0.27, "r²SCAN+rVV10": -0.15, "optB88-vdW": -0.38, "signs": "differ, but only by RPBE's"}, "in_rev-vdW-DF2": {"bonded": "N to 1 Si; O to 1 Si; Si to 1 Si", "bonds_to_the_slab_Å": {"N10–Si(s)": [2.09], "O19–Si(s)": [1.99], "Si20–Si(s)": [2.34]}, "own_bonds_Å": {"C1–C5": 1.52, "C5–C7": 1.52, "C7–N10": 1.5, "N10–C11": 1.49, "N10–C15": 1.49, "C5–O19": 1.49, "O19–Si20": 1.76, "Si20–Cl21": 2.1, "Si20–Cl22": 2.11}, "bader_charge_e": -0.7, "bader_charges_e": {"C1": 0.01, "C5": 0.39, "C7": 0.26, "N10": -1.09, "C11": 0.27, "C15": 0.26, "O19": -1.4, "Si20": 1.67, "Cl21": -0.74, "Cl22": -0.73}, "work_function_eV": {"clean": 5.02, "with_it": 3.92}, "largest_move_of_a_slab_atom_Å": 0.48, "wavenumbers_cm-1": "32 69 81 95 105 113 131 141 160 178 192 204 221 231 259 291 304 324 337 362 429 450 464 479 502 527 606 772 786 882 901 969 989 1014 1068 1076 1118 1153 1164 1208 1268 1302 1337 1357 1368 1377 1399 1409 1418 1422 1431 1436 1441 1446 2871 2912 2928 2929 2952 2994 2995 3003 3009 3014 3034 3051", "poses_and_their_eV_above_it_on_the_structures_mesh": [["N to 1 Si; O to 1 Si; Si to 1 Si", 0.0], ["N to 1 Si; Si to 1 Si", 0.13], ["N to 1 Si; Si to 1 Si", 0.15], ["N to 1 Si; O to 1 Si; Si to 1 Ni and 1 Si", 0.35]], "structure_Å": "C1 0.00 0.00 3.32; H2 0.32 0.61 4.17; H3 -0.35 0.67 2.52; H4 -0.84 -0.63 3.64; C5 1.17 -0.85 2.84; H6 1.48 -1.54 3.64; C7 2.32 0.04 2.43; H8 2.03 0.70 1.58; H9 2.50 0.70 3.29; N10 3.64 -0.59 2.06; C11 3.89 -1.86 2.81; H12 4.91 -2.19 2.58; H13 3.19 -2.64 2.49; H14 3.79 -1.68 3.89; C15 4.72 0.37 2.43; H16 4.54 1.33 1.94; H17 5.68 -0.03 2.09; H18 4.73 0.51 3.52; O19 0.76 -1.74 1.72; Si20 0.05 -3.34 1.92; Cl21 0.89 -4.01 3.71; Cl22 -1.94 -2.84 2.44; Si(s) 3.82 -1.05 0.04; Si(s) 0.10 -1.10 -0.04; Si(s) 0.30 -4.77 0.08"}, "doubts": ["Some of these results are doubtful; see the notes after them."], "notes_on_the_results": {"doubts": ["It moves distant atoms of the slab by up to 0.41 Å, so its energy may include a change of the face itself."]}, "run_times": ["a search for a fragment's poses with the learned potential PET-MAD (142 atoms): 1,279 s on 16 vCPUs (AMD EPYC).", "relaxations with a learned potential, and not DFT (142 atoms): 52 s on one shared H100.", "rev-vdW-DF2 relaxation of a slab, 5 runs (120 to 142 atoms): 128 to 412 s each on 16 vCPUs (AMD EPYC, Intel Xeon).", "rev-vdW-DF2 single point on a slab, with a search for lower electronic states, 3 runs (120 to 142 atoms): 95 to 746 s each on 16 vCPUs (AMD EPYC, Intel Xeon).", "r²SCAN+rVV10 single point on a slab, with a search for lower electronic states, 2 runs (120 to 142 atoms): 347 to 472 s each on 16 vCPUs (AMD EPYC, Intel Xeon).", "optB88-vdW single point on a slab, with a search for lower electronic states, 2 runs (120 to 142 atoms): 124 to 287 s each on 16 vCPUs (AMD EPYC, Intel Xeon).", "RPBE single point on a slab, with a search for lower electronic states, 2 runs (120 to 142 atoms): 119 to 301 s each on 16 vCPUs (Intel Xeon).", "rev-vdW-DF2 force constants of an adsorbate by finite differences in the DFT code, 4 runs (142 atoms): 1,042 to 2,771 s each on 16 vCPUs (AMD EPYC, Intel Xeon)."]}